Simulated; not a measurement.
{"formula": "Sc5RhAg4", "space_group": "P4/mmm", "property": "plasma frequency and Fermi velocity", "method": {"name": "r²SCAN", "program": "The DFT code and BoltzTraP2 26.3.1", "known_error": "In our tests on 28 metals, its plasma frequencies missed the measured ones by 13% in the median and were mostly too high, most of all in the magnets Fe and FeSn, at 1.7 and 2.6 times the measured."}, "notes": ["BoltzTraP2 interpolated the bands from 1834 irreducible k-points. The sums over the Fermi surface are at 300 K, without spin–orbit coupling. The plasma frequency is Drude's, unscreened. All electrons are taken to have one mean free path λ, which isn't calculated. Correlations that make electrons heavier are left out."], "structure": {"cell": {"a": 3.338, "c": 17.234}, "sites": [["Sc", "1a", 0, 0, 0], ["Sc", "2g", 0, 0, 0.2046], ["Sc", "2g", 0, 0, 0.4104], ["Rh", "1d", 0.5, 0.5, 0.5], ["Ag", "2h", 0.5, 0.5, 0.1011], ["Ag", "2h", 0.5, 0.5, 0.307]], "relaxed_in": "r²SCAN", "starting_structure": "a calculated one from the Alexandria database"}, "values": {"plasma_frequency_eV": 4.9, "rms_fermi_velocity_1e5_m_per_s": 5.13, "resistivity_times_mean_free_path_1e-16_ohm_m2": 10.9, "lowest_plasma_frequency_eV": 4.2, "highest_plasma_frequency_eV": 5.21, "resistivity_times_mean_free_path_along_best_axis_1e-16_ohm_m2": 9.85, "resistivity_times_mean_free_path_along_worst_axis_1e-16_ohm_m2": 14.1}, "ground_state": {"method": "r²SCAN", "program": "dft", "energy_above_hull_meV_per_atom": 11, "magnetic_order": "none"}, "notes_on_the_results": {"notes": ["The plasma frequency is 5.21 eV in the ab plane and 4.20 along c, with a root mean square of 4.90. On their own k-mesh, these sums have 0.67 states per eV and atom at the Fermi level.", "The resistivity times λ is 9.85 × 10⁻¹⁶ Ω m² in the ab plane and 14.1 along c, with a harmonic mean of 10.9."]}, "run_times": {"this_property": ["r²SCAN single point with band energies (10 atoms, 288 k-points, bands at 56 k-points): 22 s on 4 vCPUs (AMD EPYC).", "r²SCAN single point with band energies, 9 runs (10 atoms, 288 k-points): from 11 s (bands at 128 k-points) to 27 s (bands at 917 k-points) on 16 vCPUs (AMD EPYC), summing to 3.1 min.", "BoltzTraP2, band interpolation and Boltzmann transport, 5 runs (10 atoms, 10 bands): from 7 s (56 irreducible k-points) to 39 s (1,834 irreducible k-points) on 4 vCPUs (AMD EPYC), summing to 80 s.", "Together these used 57 vCPU-minutes."]}}